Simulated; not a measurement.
{"formula": "C16H16CuN2O5", "space_group": "P-1", "property": "refractive index and optical absorption", "method": {"name": "r²SCAN+rVV10 by independent particles, moved to HSE06's gap, without excitons, local fields, phonons or spin–orbit coupling", "program": "dft", "known_error": "We have no test on magnets, and in our tests on 54 other crystals with direct gaps over 1.2 eV, it missed the refractive index measured below the gap by 3% on average."}, "notes": ["The onsets share the error of HSE06's gap. In our tests on nine magnetic oxides of copper, HSE06's gap was always wider than the measured one, by 1.4 eV on average.", "Coordinates of k are in the reciprocal axes of the conventional cell.", "The remaining notes are on the crystal's structure and ground state.", "r²SCAN binds monovalent Cu in oxides too weakly against divalent Cu and the metal, by about 0.1 eV for each Cu atom in our test against measurement. So it makes Cu₂O unstable against CuO and Cu, though the real one is stable.", "Without a U, the gap in r²SCAN+rVV10 of a compound with moments on an open d shell can be several times too narrow.", "r²SCAN+rVV10 can choose the wrong magnetic order, or give one to a crystal that really has none."], "caution": "Some of these results are doubtful; see the notes after them.", "values": {"refractive_index_at_long_wavelengths": 1.72, "electronic_permittivity": 2.97, "refractive_index_at_589_nm": 1.76, "refractive_index_at_589_nm_by_polarisation": {"at 15° from a": 1.59, "at 21° from c": 1.83, "at 34° from b": 1.85}, "birefringence_at_long_wavelengths": 0.227, "birefringence_at_589_nm": 0.252, "abbe_number": 28, "onset_of_direct_absorption_at_1_per_μm_eV": 3.83, "onset_above_band_gap_eV": 0.03, "onset_of_direct_absorption_at_10_per_μm_eV": 5.39, "direct_absorption_at_589_nm_per_μm": 0, "efficiency_of_an_ideal_solar_cell_0.5_μm_thick_by_direct_absorption_percent": 0.1}, "structure": {"cell": {"a": 7.085, "b": 10.464, "c": 10.822, "alpha": 93.69, "beta": 106.28, "gamma": 102.72}, "sites": [["N", "2i", 0.1393, 0.3098, 0.0205], ["N", "2i", 0.2515, 0.4572, 0.2439], ["H", "2i", 0.0154, 0.1231, 0.9165], ["H", "2i", 0.023, 0.1966, 0.7054], ["H", "2i", 0.097, 0.3798, 0.5794], ["H", "2i", 0.119, 0.8929, 0.5114], ["H", "2i", 0.1038, 0.5399, 0.6518], ["H", "2i", 0.2815, 0.4652, 0.4381], ["H", "2i", 0.33, 0.4932, 0.6688], ["H", "2i", 0.2853, 0.5926, 0.903], ["H", "2i", 0.3868, 0.7082, 0.0821], ["H", "2i", 0.3647, 0.0945, 1.0082], ["H", "2i", 0.3932, 0.9211, 0.2475], ["H", "2i", 0.3604, 0.1008, 0.7277], ["H", "2i", 0.4345, 0.7088, 0.4873], ["H", "2i", 0.405, 0.1522, 0.3005], ["H", "2i", 0.4526, 0.7847, 0.7831], ["H", "2i", 0.4547, 0.0821, 0.5933], ["Cu", "2i", 0.1349, 0.2638, 0.1946], ["C", "2i", 0.0071, 0.944, 0.5252], ["C", "2i", 0.0739, 0.2265, 0.9098], ["C", "2i", 0.0811, 0.2688, 0.792], ["C", "2i", 0.1231, 0.1139, 0.3958], ["C", "2i", 0.159, 0.4023, 0.7871], ["C", "2i", 0.171, 0.4552, 0.6639], ["C", "2i", 0.2158, 0.4394, 0.0181], ["C", "2i", 0.2279, 0.4879, 0.9037], ["C", "2i", 0.2359, 0.8905, 0.9065], ["C", "2i", 0.281, 0.5225, 0.1446], ["C", "2i", 0.3073, 0.524, 0.3628], ["C", "2i", 0.366, 0.6575, 0.1635], ["C", "2i", 0.3922, 0.6594, 0.3887], ["C", "2i", 0.4217, 0.729, 0.2871], ["C", "2i", 0.4038, 0.0042, 0.9815], ["C", "2i", 0.5057, 0.875, 0.3058], ["O", "2i", 0.0569, 0.9078, 0.8851], ["O", "2i", 0.1031, 0.2273, 0.363], ["O", "2i", 0.2383, 0.0514, 0.3662], ["O", "2i", 0.273, 0.7852, 0.8708], ["O", "2i", 0.4585, 0.2332, 0.267]], "relaxed_in": "r²SCAN+rVV10", "starting_structure": "a measured one from the Crystallography Open Database"}, "ground_state": {"method": "r²SCAN+rVV10", "program": "dft", "energy_above_hull_meV_per_atom": 183, "magnetic_order": "antiferromagnetic", "kind_of_order_is_decided_in_this_method": false}, "notes_on_the_results": {"notes": ["Every transition is moved up by 1.95 eV, which makes the least direct gap 3.83 eV, as in HSE06. The band gap in HSE06 is 3.80 eV, and without phonons nothing is absorbed between the two.", "The transition across r²SCAN+rVV10's least direct gap, at the zone-boundary point k = (0, 0.5, 0), is weak: its Kane energy 2|p|²/m is 0.01 eV, as a mean over polarisations. The first transition at that point whose mean Kane energy is 1 eV or more lies 1.83 eV higher.", "Some polarisation reaches 1 per μm at 3.83 eV, but from 4.04 to 4.25 eV none does, and only at 5.02 eV do they all. The first polarisation lies at 47° from a and the last at 31° from a, 78° apart. In between, the strongest absorption falls back to 0.00 per μm, at 4.14 eV.", "Up to 11 eV, the mean ε₂, smoothed by 0.1 eV, has 5 peaks, of which the lowest in energy and the most prominent are 0.38 at 4.7 eV, 5.6 at 5.6 eV, 3.6 at 6.3 eV and 1.8 at 8.0 eV.", "The shift exceeds the gap that it corrects, so the strength of the absorption near the edge is uncertain. Where that absorption is strong, the index is uncertain too, even at long wavelengths. In a magnet one shift for all transitions is crude, and those within an ion's own shell, which colour many such crystals, are missing. Local fields would lower the index and the absorption most for light polarised perpendicular to its chains.", "A weaker band lies below the main absorption, and the onset at 1 per μm may be either's.", "The remaining notes are on the crystal's structure and ground state.", "Its volume ends 7% smaller than in the measured structure from which it began. The calculation leaves out thermal and zero-point expansion.", "The magnetic order is undecided, since the lowest states are too close to rank with confidence.", "The gap depends on the order: in r²SCAN+rVV10 and on the same k-points, another state, with a net moment of 1.0 μB per formula unit, has a gap that is 0.14 eV narrower."]}, "run_times": {"this_property": ["HSE06 single point with band energies (80 atoms, 12 k-points, bands at 6 k-points, spin-polarised): 90 s on 32 vCPUs (AMD EPYC).", "r²SCAN+rVV10 single point with independent-particle optics (80 atoms, 60 k-points, 30-point k-mesh for the optics, 324 bands, k·p interpolation between the k-points, spin-polarised): 4.2 min on 16 vCPUs (AMD EPYC).", "r²SCAN+rVV10 single point with independent-particle optics (80 atoms, 60 k-points, 1 k-point for the optics, 102 empty bands, spin-polarised): 6.0 min on 16 vCPUs (AMD EPYC).", "Together these used 3.5 vCPU-hours."]}}